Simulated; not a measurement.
{"formula": "WNi9Al2", "space_group": "P4/mmm", "property": "Bader charges", "method": {"name": "r²SCAN, with Bader's analysis of the density", "program": "our DFT code", "known_error": "In our tests on over 100 crystals, our DFT code's and VASP's mean charges of an element differed by 0.01 e in the median, and by about 0.3 e at most, in perchlorates, where our DFT code's match a calculation with all the electrons."}, "notes": ["Sites are numbered by element in the order of the structure's list, and are given only where an element's atoms differ by 0.05 e or more.", "A Bader charge is not an oxidation state: in a salt it's usually smaller, and in an alloy it also counts how the atoms share the space.", "Our own script averages the atoms' charges, and gives any maximum of the density on a bond between two like atoms of a non-metal or metalloid to those atoms.", "Electrons between the atoms, as in an electride, count as an atom's unless the density has a maximum there.", "The values leave out spin–orbit coupling."], "values": {"mean_charges_e": {"W": 0.86, "Ni": -0.54, "Al": 2.0}, "charges_of_unlike_sites_e": {"Ni1": -0.27, "Ni2": -0.77, "Ni3": -0.67, "Ni4": -0.43}, "mean_basin_volumes_Å3": {"W": 13.1, "Ni": 12.3, "Al": 5.2}}, "structure": {"cell": {"a": 3.561, "c": 10.563}, "sites": [["W", "1a", 0, 0, 0], ["Ni", "1c", 0.5, 0.5, 0], ["Ni", "2e", 0, 0.5, 0.5], ["Ni", "2h", 0.5, 0.5, 0.3341], ["Ni", "4i", 0, 0.5, 0.1668], ["Al", "2g", 0, 0, 0.3399]], "relaxed_in": "r²SCAN", "starting_structure": "a calculated one, made by putting other elements into a structure from the Materials Project or the Crystallography Open Database and relaxing it with the learned potential PET-OMat"}, "ground_state": {"method": "r²SCAN", "program": "our DFT code", "energy_above_hull_meV_per_atom": 0, "magnetic_order": "none"}, "run_times": {"this_property": ["Our DFT code, r²SCAN single point with Bader charges (12 atoms, 726 k-points): 54 s on 4 vCPUs (AMD EPYC)."]}}